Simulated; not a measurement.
{"material": "amorphous Sb₂₅Te₇₅", "family": "chalcogenide glasses", "design": {"Ge": 0, "As": 0, "Sb": 25, "Si": 0, "Ga": 0, "chalcogens": {"Te": 100}}, "nominal_atomic_percent": {"Sb": 25, "Te": 75.0}, "method": "A learned potential (a NEP fitted to r²SCAN-D3) cooled 16 melts of about 400 atoms from 1400 K at 0.5 K/ps in LAMMPS. The melts were cooled under 0.1 GPa, which was then released. The densities and neighbours are the potential's, at 300 K, over the 13 that stayed amorphous. The mean coordination counts an atom's neighbours, which lie within 1.18 times the sum of the covalent radii. The neighbours are counted in the same way. The rest are means over small cells, which the potential quenched faster. r²SCAN-D3 in the DFT code relaxed the atoms without spin, in a cell whose volume the potential had set, and HSE06 was run on the result. A gap lies between a cell's highest filled and lowest empty levels at Γ. The gap without tail states leaves about four orbitals per hundred atoms out of each band. The formation energy is from the elements' crystals, with no correction. The quench is many orders of magnitude faster than any real melt's, and the glass has no hydrogen or pores, so a deposited film may be denser or lighter. This composition may crystallise or unmix when it is really melted. In tests r²SCAN-D3 lowered the potential's resting cells by 20 to 75 meV/atom, so the potential's structures are approximate. No glass with Sb and without Ge was compared with measurements. In such selenides this potential has given Sb four Se at 2.72 Å, where measured Ge–Ga–Sb–Se glasses have three at 2.58 Å, so this network may be its artefact.", "check_against_measurements": {"summary": "This method's density was compared with 44 bulk chalcogenide glasses. It was 5% low on average and 12% low at worst, and a change between any two was off by 4.4% (root mean square). Between like glasses of one series it did no better than keeping the volume of an atom constant. The error follows the composition, for a reason that is unchecked. Ge–As–Se glasses with at most 25% Ge and at least 60% Se were 6 to 10% too light and GeS₂ 12%, while selenides with 33 to 40% Ge were within 2%, glasses with Ga within about 3%, and tellurides 0 to 5% too light. The number density is the same quantity over the known mean mass, so it has the same errors. No deposited film was compared, and nor was any gap, formation energy or coordination number.", "properties": {"density": {"bar": "met", "least_change_taken_as_resolved": "13%"}, "number density": {"bar": "met", "least_change_taken_as_resolved": "13%"}}}, "density_g_per_cm3": {"mean": 6.076, "standard_error": 0.01}, "atoms_per_nm3": {"mean": 29.009, "standard_error": 0.05}, "mean_coordination": {"mean": 3.124, "standard_error": 0.022}, "formation_energy_ev_per_atom": {"mean": 0.029, "standard_error": 0.004}, "r2scan_gap_ev": {"mean": 0.274, "standard_error": 0.039}, "r2scan_gap_without_tail_states_ev": {"mean": 0.834, "standard_error": 0.041}, "hse06_gap_ev": {"mean": 0.424, "standard_error": 0.059}, "hse06_gap_without_tail_states_ev": {"mean": 1.089, "standard_error": 0.052}, "each_glass_density_g_per_cm3": [6.065, 6.071, 6.055, 6.104, 6.057, 6.087, 6.124, 6.032, 6.057, 6.122, 6.065, 6.013, 6.141], "neighbours": {"Sb": {"Sb": {"number": 0.034, "distance_angstrom": 3.083}, "Te": {"number": 4.123, "distance_angstrom": 3.006}}, "Te": {"Sb": {"number": 1.374, "distance_angstrom": 3.006}, "Te": {"number": 1.405, "distance_angstrom": 2.987}}}, "small_cells": {"asked": 6, "relaxed": 6, "with_hse06": 6, "whose_relaxation_ended_early": 0, "with_crystalline_order": 0}, "run_times": ["a learned potential's quench at 0.5 K/ps in LAMMPS, 4 melts to a run, 4 runs (400 atoms): 4,208 to 5,736 s each on 4 vCPUs (AMD EPYC, Intel Xeon).", "a learned potential's quench of 6 small cells in LAMMPS (80 atoms): 251 s on 4 vCPUs (AMD EPYC).", "r²SCAN-D3 relaxation, 6 runs (80 atoms): 159 to 690 s each on 16 vCPUs (AMD EPYC, Intel Xeon).", "r²SCAN-D3 single point, 6 runs (80 atoms): 11 to 33 s each on 16 vCPUs (AMD EPYC, Intel Xeon).", "HSE06 single point, 6 runs (80 atoms): 32 to 87 s each on 16 vCPUs (AMD EPYC, Intel Xeon)."]}